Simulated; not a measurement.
{"formula": "Y6CO3N2", "space_group": "C2/m", "property": "optical response and colour of a metal", "method": {"name": "r²SCAN", "program": "dft", "known_error": "In our tests on 21 metals, its reflectance near 633 nm missed the measured one by 4 percentage points in the median, but by 19 to 28 in copper, TiN and AuAl₂, and in an earlier test by 38 in VN."}, "notes": ["The spectrum is that of independent particles, without local fields or spin–orbit coupling. The free electrons' damping isn't calculated, but taken as 0.1 eV. The transitions between bands are smeared by 0.1 eV, and their lifetimes, which would smooth peaks and dips, are left out.", "A reflectance is a flat surface's at normal incidence, and the colour is that of its mirror reflection in daylight. They and ε are means over polarisations. The film is free-standing and has that mean ε, and the sunlight is AM1.5G. The sphere is far smaller than the wavelength, and a value for a range is a mean over photon energy. The dip is the lowest clear local minimum from 390 to 750 nm, and its place is only rough.", "The lowest plasmon is taken as the first energy at which ε₁ rises through zero with an ε₂ under 2, or under 5 if that zero is sharp. The strongest peak of energy loss can lie far higher."], "values": {"unscreened_plasma_energy_of_free_electrons_eV": 4.98, "least_unscreened_plasma_energy_over_polarisations_eV": 4.86, "polarisation_of_plasmon_and_onset": "none, as they are those of the mean ε", "lowest_plasmon_eV": 1.98, "interband_onset_eV": null, "width_of_clear_window_above_plasmon_eV": 0.32, "reflectance_percent": {"450 nm": 15, "550 nm": 7, "633 nm": 29, "650 nm": 43}, "permittivity_at_633_nm": {"ε1": -0.15, "ε2": 0.72}, "dip_in_reflectance": {"wavelength_nm": 590, "reflectance_percent": 2}, "interband_ε2": {"0.5 eV": 1.9, "0.75 eV": 0.51, "1 eV": 0.25, "1.25 eV": 0.18, "1.5 eV": 0.23, "2 eV": 0.39, "3 eV": 2.4, "5 eV": 2.9}, "plasmonic_quality_−ε1/ε2_at_633_nm": 0.21, "colour_CIELAB": {"L*": 36, "a*": 20, "b*": -16, "C*": 25}, "sunlight_absorbed_by_an_opaque_piece_percent": 44, "daylight_through_a_10_nm_film_percent": 87, "width_of_hyperbolic_range_eV": 0.0, "absorption_of_a_small_sphere_in_water_um2_per_um3": {"400 to 700 nm": 14, "700 to 1350 nm": 39}, "mean_interband_ε2_from_800_to_2500_nm": 0.44}, "structure": {"cell": {"a": 5.981, "b": 10.362, "c": 5.97, "beta": 109.49}, "sites": [["Y", "4i", 0.2531, 0, 0.7578], ["Y", "8j", 0.2473, 0.1669, 0.2414], ["C", "2a", 0, 0, 0], ["O", "2d", 0, 0.5, 0.5], ["O", "4h", 0, 0.166, 0.5], ["N", "4g", 0, 0.3333, 0]], "relaxed_in": "r²SCAN", "starting_structure": "a guess, made by putting other elements into another crystal's structure, and relaxing or resizing it with learned potentials"}, "ground_state": {"method": "r²SCAN", "program": "dft", "energy_above_hull_meV_per_atom": 3, "magnetic_order": "none"}, "notes_on_the_results": {"notes": ["The free electrons' plasma energy is 4.98 eV (5.1 at 5° from a, 5.0 along b and 4.9 nearly perpendicular to the ab plane). With the transitions between bands, the lowest plasmon lies at 1.98 eV, where the mean ε₁ rises through zero and ε₂, with the free electrons' part, is 0.71.", "Up to 8 eV, the mean ε₂ of the transitions between bands has local peaks of 2.8 at 2.7 eV and 3.7 at 4.2 eV. It is already over 1 at 0.3 eV, the lowest energy that is looked at, so no onset is given. But it falls under 1 higher up. Counting only energies below 5 eV, it stays there longest from 0.61 eV, and that stretch ends at 2.29 eV. It stays under 1 from the plasmon up to 2.29 eV, which is a clear window of 0.32 eV.", "At 633 nm, by axis, ε is −0.32 + 0.51i along b, −0.32 + 0.52i along a and 0.18 + 1.1i perpendicular to the ab plane. Depending on the polarisation, the reflectance runs from 14 to 36%, a contrast of 23 points by the unrounded values.", "Between 0.5 and 5 eV, a small sphere of it in water absorbs with its most prominent peak at 1.66 eV, where its cross-section for each volume is 182 μm² per μm³ and ε is −3.5 + 0.74i for the polarisation that absorbs most. The sphere's plasmon needs ε₁ near −3.5 and a small ε₂.", "From 1.94 eV to 1.99 eV, ε₁ is negative for one polarisation and positive for another. But to count as hyperbolic it has to be larger in size than ε₂ in both, and no such range is 0.05 eV wide. Within that stretch it comes nearest at 1.98 eV, where ε is −0.12 + 0.50i along b and 0.32 + 1.1i perpendicular to the ab plane."]}, "run_times": {"this_property": ["r²SCAN single point with independent-particle optics (12 atoms, 360 k-points, 90-point k-mesh for the optics, 135 bands, k·p interpolation between the k-points): 51 s on 16 vCPUs (AMD EPYC)."]}}